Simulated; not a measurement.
{"formula": "ScTaO4", "space_group": "Pnc2", "property": "orbital make-up of the electronic states", "method": {"name": "r²SCAN, with Löwdin's projections of the states", "program": "our DFT code", "known_error": "In our tests on 61 crystals, our DFT code and VASP agreed within 0.05 eV on a centre and 1 point on a share nine times in ten, but another choice of orbitals often changes a share by 10 to 60% of itself, and typically moves a centre by 0.1 eV, or by 0.3 for an early metal's d and 0.7 for a metal's p."}, "notes": ["Our DFT code projects the states on free atoms' orbitals, made orthogonal by Löwdin's method, and our own script averages over energy, so counts and shares are approximate.", "A shell's centre is the mean energy of the middle 80% of its filled states, over all its element's atoms, and its marks are the means around their 10% and 90% points. Its count includes its share of the bonds, so a formally empty shell has one too.", "What a shell has below the lowest energy that is counted, as in the 2s bands of N, O and F, is left out, so its count can be short.", "Energies are from the valence-band top, and states are counted down to −12 eV. A shell may have gaps between its marks, so its centre is a mean and needn't be a level. Weight in a distant band can pull a mark far out, and the centre too.", "The shares of the highest filled and the lowest empty state are means over any states that are degenerate with them. Those within 0.3 eV can differ, since a flatter band nearby can outweigh that state.", "The rest of the states lies in shells that aren't named, such as most elements' outer s, or in no orbital, as between the atoms. Most metals' empty p shells aren't projected on, so their neighbours' counts and shares take in part of that weight.", "The d shell of Sc is wide enough to take in part of the neighbours' states, so its weight in the filled states can be too high.", "These states are calculated without spin–orbit coupling, which would split Ta 5d.", "The remaining notes are on the crystal's structure and ground state.", "In a wide-gap oxide of Ti, V, Nb, Ta, Mo or W, the gap in r²SCAN is typically 0 to 15% below the measured edge of absorption, by our tests."], "values": {"filled_shells": {"Sc 3d": {"electrons_per_atom": 1.1, "centre_eV": -2.6, "lower_mark_eV": -4.3, "upper_mark_eV": -0.9}, "Ta 5d": {"electrons_per_atom": 2.3, "centre_eV": -3.63, "lower_mark_eV": -4.9, "upper_mark_eV": -1.6}, "O 2p": {"electrons_per_atom": 4.9, "centre_eV": -2.18, "lower_mark_eV": -4.3, "upper_mark_eV": -0.5}}, "shares_within_0.3_eV_of_the_valence_band_top_percent": {"O 2p": 95, "Sc 3d": 2, "Ta 5d": 2, "the rest": 1}, "shares_within_0.3_eV_of_the_conduction_band_bottom_percent": {"Ta 5d": 73, "Sc 3d": 14, "O 2p": 11, "the rest": 3}, "shares_of_the_highest_filled_state_percent": {"O 2p": 97, "Sc 3d": 1, "the rest": 1}, "shares_of_the_lowest_empty_state_percent": {"Ta 5d": 75, "Sc 3d": 14, "O 2p": 10, "the rest": 1}}, "structure": {"cell": {"a": 5.141, "b": 4.781, "c": 5.686}, "sites": [["Sc", "2a", 0, 0, 0], ["Ta", "2b", 0.5, 0, 0.354], ["O", "4c", 0.1862, 0.212, 0.2857], ["O", "4c", 0.342, 0.738, 0.5638]], "relaxed_in": "r²SCAN", "starting_structure": "a calculated one from the Alexandria database"}, "ground_state": {"method": "r²SCAN", "program": "our DFT code", "energy_above_hull_meV_per_atom": 17, "magnetic_order": "none"}, "notes_on_the_results": {"notes": ["The remaining notes are on the crystal's structure and ground state.", "The crystal lies 17 meV per atom above another structure of this formula, one from the Materials Project in space group P2/c."]}, "run_times": {"this_property": ["Our DFT code, r²SCAN single point with density of states (12 atoms, 150 k-points, 1,320-point k-mesh for the density of states): 24 s on 16 vCPUs (AMD EPYC)."]}}